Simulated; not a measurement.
{"formula": "Bi2S3", "space_group": "Pnma", "property": "the gap and the moments in a hybrid functional", "method": {"name": "a hybrid functional, starting from the crystal as relaxed in r²SCAN+rVV10", "program": "dft", "settings": {"hybrid": "r2SCAN0"}, "run_in": "r²SCAN0", "as_run": ["The DFT code calculated the crystal as relaxed in r²SCAN+rVV10, with no atom moved, in r²SCAN0, which has 25% exact exchange at every range, with the rest of exchange and correlation from r²SCAN."], "in_general": "Bands and any moments are made self-consistent in the hybrid from the ground state's magnetic order, with atoms held and without spin–orbit coupling. The less a crystal screens, the more exact exchange it needs. In our tests against 125 nonmagnetic solids' measured gaps, HSE06 was mostly nearer where PBE0 gave under 5 eV, which averaged 0.5 too wide. PBE0 was nearer above. Beyond 6.5 eV both fell short. The DFT code gives the levels and the moments, and our own scripts find the band edges among them.", "caveats": ["Spin–orbit coupling, which is left out, may narrow this gap. In our tests on 266 insulators with bismuth, pooled over methods from PBE and r²SCAN to hybrids and G₀W₀, it took 0.45 eV off the gap in the median, and up to 1.7."]}, "notes": ["The DFT code calculated the crystal as relaxed in r²SCAN+rVV10, with no atom moved, in r²SCAN0, which has 25% exact exchange at every range, with the rest of exchange and correlation from r²SCAN."], "values": {"band_gap_by_r²SCAN0_in_eV": 2.76}, "structure": {"cell": {"a": 11.361, "b": 3.987, "c": 11.076}, "sites": [["Bi", "4c", 0.0132, 0.25, 0.1742], ["Bi", "4c", 0.3393, 0.25, 0.9672], ["S", "4c", 0.0491, 0.25, 0.6286], ["S", "4c", 0.2141, 0.25, 0.3067], ["S", "4c", 0.3784, 0.25, 0.5573]], "relaxed_in": "r²SCAN+rVV10", "starting_structure": "a measured one from the Crystallography Open Database"}, "notes_on_the_results": {"notes": ["Band gap (r²SCAN0): 2.76 eV, indirect, from a point near k = (0.33, 0, 0) to Γ. At their nearest, the two edges' k-points lie 0.18 Å⁻¹ apart. The least direct gap is 2.79 eV, at a point near k = (0, 0, 0.18). Spin–orbit coupling, which is left out, may narrow this gap. In our tests on 266 insulators with bismuth, pooled over methods from PBE and r²SCAN to hybrids and G₀W₀, it took 0.45 eV off the gap in the median, and up to 1.7. r²SCAN+rVV10's own gap is 1.60 eV, and its least direct gap is 1.64 eV. Here k is in the reciprocal axes of the conventional cell."]}, "run_times": {"this_calculation": ["r²SCAN0 single point with band energies (20 atoms, 24 k-points, bands at 8 k-points): 2.0 min on 32 vCPUs (AMD EPYC)."]}}